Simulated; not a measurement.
{"formula": "SrPt4P6", "space_group": "C2/c", "property": "Seebeck coefficient against doping and temperature", "of": {"carriers": "electrons"}, "method": {"name": "Boltzmann equation at a constant relaxation time, on r²SCAN's bands with spin–orbit coupling", "program": "The DFT code and BoltzTraP2 26.3.1", "known_error": "In our tests on 18 doped crystals with gaps under 1 eV in r²SCAN, it missed 76 measured coefficients by 24 μV/K in the median, and nine in ten by under 100. Our checks add no k-points between the lines that a note describes, so a value can occasionally be off by several times what they show, above all where many bands cross near an edge, as in a supercell."}, "notes": ["The undoped values hang on the gap, and the coefficient above all on the assumption that electrons and holes have the same relaxation time. At 300 K they hold only for a perfect crystal, since a real one's defects can outnumber so few carriers.", "Each mass is that of one parabolic band with as many electrons and the same conductivity or Seebeck coefficient. Those are of the electrons alone, and count the undoped crystal's own among them.", "The values without an axis are for grains of all orientations side by side. In so low a symmetry the axes are the conductivity's principal ones, which are found anew at each doping and temperature.", "While one sign of carrier conducts, the coefficient depends on how the relaxation time changes with energy, and not on its length. The second set of values has scattering in proportion to the density of states, which in doped crystals missed measurements by more, nearly always falling short, and sometimes had the wrong sign.", "Doping only moves the Fermi level in the static crystal's bands, which is crude at 10²¹ per cm³. Phonon drag and polarons are left out, and whether the crystal can be so doped or so heated isn't calculated."], "caution": "Some of these results are doubtful; see the notes after them.", "structure": {"cell": {"a": 8.299, "b": 8.016, "c": 11.497, "beta": 90.66}, "sites": [["Sr", "4e", 0, 0.0994, 0.25], ["Pt", "4a", 0, 0, 0], ["Pt", "4b", 0, 0.5, 0], ["Pt", "8f", 0.2148, 0.2076, 0.7502], ["P", "8f", 0.1094, 0.4794, 0.6947], ["P", "8f", 0.1376, 0.2461, 0.9488], ["P", "8f", 0.2493, 0.365, 0.447]], "relaxed_in": "r²SCAN", "starting_structure": "a calculated one from the Materials Project"}, "values": {"net_doping_per_cm3": [1e+18, 1e+19, 1e+20, 1e+21], "seebeck_coefficient_microvolt_per_K": {"300 K": [-425, -233, -81, -29], "600 K": [-460, -325, -151, -53], "900 K": [-153, -320, -205, -72]}, "seebeck_coefficient_with_scattering_by_density_of_states_microvolt_per_K": {"300 K": [-376, -187, -48, 6], "600 K": [-446, -266, -91, 4], "900 K": [-316, -295, -129, -5]}, "seebeck_coefficient_by_axis_microvolt_per_K": {"best conducting": {"300 K": [-422, -230, -79, -30], "600 K": [-488, -321, -146, -55], "900 K": [-286, -346, -200, -75]}, "second": {"300 K": [-424, -232, -80, -26], "600 K": [-435, -323, -150, -47], "900 K": [-56, -291, -203, -76]}, "third": {"300 K": [-432, -240, -89, -30], "600 K": [-431, -337, -162, -56], "900 K": [-59, -300, -216, -64]}}, "conductivity_over_relaxation_time_1e18_per_ohm_m_s": {"300 K": [0.082, 0.81, 7.5, 51], "600 K": [0.085, 0.76, 7.1, 48], "900 K": [0.42, 0.81, 6.5, 44]}, "conductivity_over_relaxation_time_by_axis_1e18_per_ohm_m_s": {"best conducting": {"300 K": [0.13, 1.3, 11, 70], "600 K": [0.13, 1.1, 11, 67], "900 K": [0.52, 1.2, 9.5, 62]}, "second": {"300 K": [0.067, 0.67, 6.1, 43], "600 K": [0.071, 0.62, 5.7, 39], "900 K": [0.39, 0.68, 5.2, 36]}, "third": {"300 K": [0.05, 0.5, 5.1, 41], "600 K": [0.058, 0.5, 5.0, 39], "900 K": [0.35, 0.59, 4.7, 35]}}, "undoped_seebeck_coefficient_microvolt_per_K": {"300 K": -230, "600 K": -128, "900 K": -104}, "undoped_seebeck_coefficient_with_scattering_by_density_of_states_microvolt_per_K": {"300 K": -812, "600 K": -444, "900 K": -308}, "undoped_seebeck_coefficient_by_axis_microvolt_per_K": {"best conducting": {"300 K": -563, "600 K": -340, "900 K": -255}, "second": {"300 K": -81, "600 K": -1, "900 K": -1}, "third": {"300 K": 84, "600 K": 32, "900 K": -6}}, "undoped_conductivity_over_relaxation_time_1e18_per_ohm_m_s": {"300 K": 4.6e-05, "600 K": 0.035, "900 K": 0.4}, "undoped_conductivity_over_relaxation_time_by_axis_1e18_per_ohm_m_s": {"best conducting": {"300 K": 5.6e-05, "600 K": 0.042, "900 K": 0.48}, "second": {"300 K": 4.2e-05, "600 K": 0.033, "900 K": 0.38}, "third": {"300 K": 3.9e-05, "600 K": 0.029, "900 K": 0.34}}, "undoped_carriers_of_each_sign_per_cm3": {"300 K": 350000000000000.0, "600 K": 2.9e+17, "900 K": 3.8e+18}, "fermi_level_above_the_conduction_band_bottom_eV": {"300 K": [-0.06, 0.0, 0.12, 0.41], "600 K": [-0.18, -0.06, 0.1, 0.4], "900 K": [-0.22, -0.14, 0.06, 0.38]}, "conductivity_mass_in_electron_masses": {"300 K": [0.35, 0.35, 0.37, 0.55], "600 K": [0.37, 0.37, 0.4, 0.58], "900 K": [0.41, 0.41, 0.44, 0.64]}, "seebeck_mass_in_electron_masses": {"300 K": [0.59, 0.59, 0.61, 0.97], "600 K": [0.62, 0.63, 0.67, 0.9], "900 K": [0.68, 0.69, 0.72, 0.83]}, "highest_power_factor_over_relaxation_time_1e10_W_per_m_K2_s": {"300 K": 5.6, "600 K": 18, "900 K": 32}, "doping_at_that_power_factor_per_cm3": {"300 K": 5e+20, "600 K": 4e+20, "900 K": 3e+20}, "seebeck_coefficient_at_that_power_factor_microvolt_per_K": {"300 K": -43, "600 K": -85, "900 K": -128}, "with_a_coefficient_of_at_least_100_microvolt_per_K": {"highest_power_factor_over_relaxation_time_1e10_W_per_m_K2_s": {"300 K": 5.5, "600 K": 18}, "doping_at_that_power_factor_per_cm3": {"300 K": 4e+19, "600 K": 3e+20}, "seebeck_coefficient_at_that_power_factor_microvolt_per_K": {"300 K": -132, "600 K": -101}}, "gap_of_these_bands_eV": 0.57}, "ground_state": {"method": "r²SCAN", "program": "dft", "energy_above_hull_meV_per_atom": 0, "magnetic_order": "none"}, "notes_on_the_results": {"notes": ["The undoped crystal's own electrons and holes change the coefficient by 10 μV/K or more up to 10¹⁸ per cm³ at 600 K and up to 10¹⁹ at 900 K, and the second set's often at heavier doping and lower temperature too. Those values hang on the gap, and on giving electrons and holes the same relaxation time. r²SCAN usually makes a gap too narrow. HSE06 gives these bands a gap of 0.84 eV.", "The bands have a gap of 0.57 eV, against a gap of 0.53 eV without spin–orbit coupling.", "Within 0.3 eV of their bottom, the conduction bands have minima at a point near k = (0.53, 0, 0) (2 valleys) and at a point near k = (0, 0.56, 0) (2 valleys, 0.24 eV higher). Here k is in the reciprocal axes of the conventional cell. Valleys with a barrier of under 15 meV between them count as one. Where two bands cross, the interpolation can make the crossing look like a valley.", "The sums count the calculated bands' states within 1.2 eV of the band edges, with BoltzTraP2's limit on the Fermi function's argument (fd._FD_XMAX) set to 60. For the second set, our script finds the mean squared velocity at each energy in bins of 0.005 meV, on up to eight randomly shifted k-meshes.", "BoltzTraP2 interpolated the bands from 2,124 k-points that symmetry leaves distinct, and misses further points near the edges by about 1 meV. The crystal's lattice planes lie up to 11.5 Å apart, so each k-point near a band edge was put on a line of 16 across the zone, at right angles to those planes. As a check, the sums were repeated with lines of half as many, and with a Fourier series that is smoother from one line to the next, each time with other random shifts. That changes the given tables of Seebeck coefficients and conductivities by 2% or less, with a coefficient's size taken as at least 86 μV/K and at most 500.", "The highest power factor is sought among the dopings of 10¹⁷ to 10²¹ per cm³ that give the coefficient the carriers' own sign, and leave the Fermi level within 0.5 eV of the gap. At 300 and 600 K its coefficient is under 100 μV/K in size, so the carriers' own conduction of heat would leave a poor thermoelectric.", "The remaining notes are on the crystal's structure and ground state.", "At its size, the gap in r²SCAN is typically 20 to 40% too narrow, by our tests, and can be under half the real one."]}, "run_times": {"this_property": ["r²SCAN+SOC single point with band energies, 5 runs (22 atoms, 50 k-points): from 38 s (bands at 33 k-points) to 96 s (bands at 131 k-points) on 16 vCPUs (AMD EPYC), summing to 6.2 min.", "r²SCAN+SOC single point with band energies, 10 runs (22 atoms, 50 k-points): from 2.4 min (bands at 167 k-points) to 15 min (bands at 168 k-points) on 16 vCPUs (Intel Xeon), summing to 62 min.", "BoltzTraP2, band interpolation and Boltzmann transport, 3 runs (22 atoms, 12 bands): from 27 s (1,067 irreducible k-points) to 69 s (2,124 irreducible k-points) on 4 vCPUs (AMD EPYC), summing to 2.6 min.", "BoltzTraP2, band interpolation and search for valleys (22 atoms, 12 bands, 454 irreducible k-points): 3 s on 4 vCPUs (AMD EPYC).", "Together these used 18 vCPU-hours."]}}